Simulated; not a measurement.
{"formula": "LaPu2O6", "space_group": "Immm", "property": "relaxed structure and formation energy", "method": {"name": "r²SCAN", "program": "dft", "known_error": "On compounds of Pa to Cm in our tests, with or without rVV10, it missed over 50 measured formation enthalpies by 0.07 to 0.08 eV per atom and 147 volumes by 2.2% on average."}, "notes": ["A learned potential took the relaxation's first steps, and DFT finished it. No distortion of lower symmetry was looked for, except any that an order of spins or orbitals brings, so the crystal may be unstable against one.", "The values with spin–orbit coupling rest on a further run, with no atom moved and the spins started along c. All the others leave it out. With Pa to Cm we haven't tested the coupling's effect on the formation energy against measurement, and it can differ much between functionals and between programs.", "The hull is built from a list of measured and predicted phases of these elements, in the same method. Most of those were relaxed by a learned potential and then loosely by DFT, which in a few left the potential's cell as it was.", "In our tests the cohesive energies of Th to Cm missed by up to 1 eV per atom.", "The density takes Pu's mass number as 244.", "A label such as O1 counts that element's sites, in the structure's order.", "Our list of phases has no other structure of this formula, so none was compared.", "A partly filled 5f shell has several states in r²SCAN, and a calculation can end in one that is up to 0.1 eV per atom above the lowest, with another gap and another ranking of the magnetic orders.", "The moments on plutonium are the spins alone, without the orbital moment, which opposes the spin and is usually as large or larger. The real moments on plutonium, and their order, may be quite different, or they may vanish.", "Plutonium has no stable isotope, so this crystal is radioactive.", "r²SCAN can give a metal moments that are too large, or that the real one lacks, and can choose the wrong order."], "caution": "Some of these results are doubtful; see the notes after them.", "values": {"formation_energy_eV_per_atom": -3.462, "energy_above_hull_meV_per_atom": 43, "cohesive_energy_eV_per_atom": 6.51, "band_gap_eV": 0.0, "states_at_fermi_level_per_eV_per_atom": 0.07, "unenhanced_sommerfeld_coefficient_mJ_per_K2_per_mol_of_atoms": 0.18, "density_g_per_cm3": 9.88, "volume_Å3_per_atom": 13.5, "magnetic_order": "antiferromagnetic", "kind_of_order_is_decided_in_this_method": true, "net_moment_μB_per_formula_unit": 0.0, "formation_energy_with_spin_orbit_eV_per_atom": -3.503, "band_gap_with_spin_orbit_eV": 0.0, "states_at_fermi_level_with_spin_orbit_per_eV_per_atom": 0.29, "dimensions_of_bonding": 3, "is_polar": false, "nearest_neighbours_Å": {"Pu–O": 2.28, "La–O": 2.45}, "neighbours": {"La": "8 O (4 at 2.45 and 4 at 2.46 Å) [LaO₈ cube]", "Pu": "8 O (2 at 2.28, 2 at 2.29 and 4 at 2.35 Å) [PuO₈ cube]", "O1": "2 Pu at 2.28 Å and 2 La at 2.45 Å", "O2": "3 Pu (1 at 2.29 and 2 at 2.35 Å) and 1 La at 2.46 Å"}, "shortest_distances_of_other_pairs_Å": {"La–Pu": 3.79, "Pu–Pu": 3.81, "La–La": 3.9}, "lowest_mixture_of_other_formulas": [{"formula": "LaPuO4", "space_group": "R-3m", "share_of_atoms": 0.667, "formation_energy_eV_per_atom": -3.467, "structure_is_by_analogy": true}, {"formula": "PuO2", "space_group": "Fm-3m", "share_of_atoms": 0.333, "formation_energy_eV_per_atom": -3.581, "structure_is_from": "the Materials Project"}], "energy_above_that_mixture_meV_per_atom": 43}, "structure": {"cell": {"a": 3.897, "b": 5.477, "c": 11.382}, "sites": [["La", "2a", 0, 0, 0], ["Pu", "4i", 0, 0, 0.3327], ["O", "4h", 0, 0.2277, 0.5], ["O", "8l", 0, 0.2619, 0.176]], "relaxed_in": "r²SCAN", "before_relaxation": {"source": "a calculated one, made by putting other elements into a structure from the Materials Project or the Crystallography Open Database and relaxing it with the learned potential PET-OMat", "space_group": "Immm", "cell": {"a": 3.884, "b": 5.503, "c": 11.391}, "sites": [["La", "2a", 0, 0, 0], ["Pu", "4i", 0, 0, 0.3326], ["O", "4h", 0, 0.2284, 0.5], ["O", "8l", 0, 0.2618, 0.176]]}}, "notes_on_the_results": {"notes": ["The states at the Fermi level are averaged over about 0.1 eV. Its bands overlap so little that this average may be what gives it most of them, so they and the Sommerfeld coefficient are only rough.", "Through its 8 O, La shares edges with 2 La and 10 Pu. Through its 8 O, Pu shares edges with 5 La and 7 Pu.", "The formation energy is relative to double hcp La, distorted δ-Pu (not its usual form, antiferromagnetic in r²SCAN, unlike the real metal) and O₂ molecules.", "In its magnetic order, a distortion shifts atoms by up to 0.03 Å, which is averaged out in the structure that is given.", "Any gap is under 0.05 eV, as the valence and conduction bands touch or nearly do. They are at most 0.01 eV apart. r²SCAN puts the filled 5f levels of plutonium too high and the empty ones too low, which can close a gap. Such salts are usually insulators, so the real crystal may well have a gap.", "With spin–orbit coupling any gap is at most 0.01 eV."]}, "run_times": {"relaxation_and_ground_state": ["r²SCAN single point, 9 runs (spin-polarised): from 25 s (9 atoms, 144 k-points, light settings) to 92 s (9 atoms, 1,024 k-points) on 4 vCPUs (Intel Xeon), summing to 7.5 min.", "r²SCAN single point, 11 runs (spin-polarised): from 6 s (18 atoms, 72 k-points, light settings) to 3.4 min (18 atoms, 512 k-points) on 16 vCPUs, summing to 13 min.", "r²SCAN relaxation, 3 runs (spin-polarised): from 93 s (9 atoms, 320 k-points, 7 steps) to 6.8 min (36 atoms, 108 k-points, 6 steps) on 16 vCPUs (Intel Xeon), summing to 13 min.", "r²SCAN single point with band energies, 2 runs (36 atoms, 256 k-points, spin-polarised): 6.5 min (bands at 20 k-points) and 9.2 min (bands at 163 k-points) on 16 vCPUs (Intel Xeon).", "r²SCAN single point with density of states (36 atoms, 45 k-points, 360-point k-mesh for the density of states, spin-polarised): 3.1 min on 16 vCPUs (Intel Xeon).", "r²SCAN+SOC single point with density of states (36 atoms, 45 k-points, 360-point k-mesh for the density of states): 40 min on 32 vCPUs (Intel Xeon).", "r²SCAN+SOC single point with band energies (36 atoms, 45 k-points, bands at 12 k-points): 40 min on 32 vCPUs (Intel Xeon).", "Together these used 55 vCPU-hours."]}}